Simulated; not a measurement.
{"formula": "BaLaCrTiO6", "space_group": "F-43m", "property": "band gap and magnetic moments under pressure", "method": {"name": "r²SCAN+U (U = 1 eV on Cr and 1.4 eV on Ti), from cells of slightly less and more volume with the shape and atoms relaxed, at 0 K", "program": "dft", "known_error": "In our tests of r²SCAN on nine mostly stiff crystals without moments, the gap's dE/d ln V was on average 1.0 eV from the measured one and its dE/dP 7 meV per GPa, though a soft crystal's error per GPa can be many times that, and those tests say nothing of a magnet's slopes."}, "notes": ["The remaining notes are on the crystal's structure and ground state.", "In our tests on oxides, the gap in r²SCAN with a U missed measured ones by 0.5 eV on average, and was about as often too wide as too narrow.", "r²SCAN+U can choose the wrong magnetic order, or give one to a crystal that really has none."], "caution": "Some of these results are doubtful; see the notes after them.", "values": {"gap_slope_with_pressure_meV_per_GPa": -13.6, "gap_slope_with_log_volume_eV": 2.56, "least_direct_gap_slope_with_log_volume_eV": 2.09, "log_moment_slope_with_log_volume": 0.22, "hydrostatic_bulk_modulus_GPa": 188}, "structure": {"cell": {"a": 7.877}, "sites": [["Ba", "4a", 0, 0, 0], ["La", "4b", 0.5, 0.5, 0.5], ["Cr", "4c", 0.25, 0.25, 0.25], ["Ti", "4d", 0.75, 0.75, 0.75], ["O", "24g", 0.5016, 0.25, 0.25]], "relaxed_in": "r²SCAN+U (U = 1 eV on Cr and 1.4 eV on Ti)", "starting_structure": "a calculated one from the Materials Project"}, "ground_state": {"method": "r²SCAN+U", "program": "dft", "energy_above_hull_meV_per_atom": 37, "band_gap_eV": 2.14, "magnetic_order": "antiferromagnetic"}, "notes_on_the_results": {"notes": ["With 2% less and more volume (steps of 0.02 in ln V), and the shape and atoms relaxed, in the same magnetic order, the pressure changes by +3.92 and −3.59 GPa, which is a bulk modulus of 188 GPa.", "The r²SCAN+U gap changes by −53 meV when squeezed and by +50 meV when stretched, so dE/d ln V is 2.56 eV and dE/dP is −13.6 meV per GPa.", "The least direct gap changes by −43 meV when squeezed and by +40 meV when stretched, so its dE/d ln V is 2.09 eV and its dE/dP is −11.1 meV per GPa.", "The integral of the spin density's size, which is 0.31 μB per atom, changes by −0.43% when squeezed and by +0.43% when stretched, so d ln m/d ln V is 0.22.", "A small strain leads to a lower energy, so the structure may be unstable, and these results are for it with its symmetry kept."]}, "run_times": {"this_property": ["r²SCAN+U relaxation in a fixed cell, 5 runs (20 atoms, 150 k-points, spin-polarised): from 15 s (1 step) to 24 s (3 steps) on 16 vCPUs (AMD EPYC), summing to 1.7 min.", "r²SCAN+U single point with band energies, 3 runs (20 atoms, 150 k-points, bands at 28 k-points, spin-polarised): 14 to 18 s each on 16 vCPUs (AMD EPYC), summing to 49 s.", "Together these used 41 vCPU-minutes."]}}